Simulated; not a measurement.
{"material": "amorphous SiO₂/largely crystalline HfO₂ with an oxide layer of 75% Nb and 25% Ba", "family": "dipole layers between amorphous silica and largely crystalline hafnia", "design": {"dopant": "Nb", "codopant": "Ba", "share": 25}, "added_cations_1e14_per_cm2": {"Ba": 1.81, "Nb": 5.44}, "method": "Learned potentials made this structure. NEP89 quenched the two films, and PET-MAD relaxed them, and then, with every mass set to 25 u, melted the middle of the stack at 5000 K, held it at 3200 K for 4.5 ps, cooled it to 1400 K in 9 ps and then to 100 K, and relaxed it. r²SCAN at 500 eV (PAW, Γ point, dipole correction) then relaxed it for up to 12 steps, towards 0.12 eV/Å. Atoms tagged 0 stayed where the potentials put them, and those tagged 2 moved as one body. The undoped stacks' and crystalline oxides' values were calculated beforehand in the DFT code, with the same PAW files. A threshold shift is the vacuum step of a blank, which is the same stack with a layer of HfO₂, less this stack's.", "check_against_measurements": "This method missed its check: for six elements, differences between mean shifts were 0.32 V off, where 0.25 was allowed and predicting no change gives 0.44. That supports a large change's direction, and not its size. The other quantities are unchecked. No measured shift was compared for Ba. No measured shift was compared for Nb.", "limits": "There is no silicon channel, gate metal or fixed charge, and the layer was put at the interface by hand. The potentials have no explicit long-range electrostatics. PET-MAD's energies favour large dipoles more than r²SCAN's do, so it probably exaggerates differences between layers. The slab's free faces can set its gap. The melt's height is fixed by an assumed volume for each oxide, which the added thickness mostly repeats.", "note": "This is one small glass. Its step scatters from glass to glass by 0.6 to 1.2 V, depending on the layer, so only the mean of many is a prediction. A state's shares are as the DFT code divides it among the atoms, and another division would give other shares.", "zero_of_the_shifts": "The blank only adds HfO₂ to HfO₂, which should shift nothing, yet its vacuum step lies 0.26 ± 0.05 V from that of the stack with no layer, for an unknown cause. So the zero of these shifts is unsure by about that much, and those from the blank were mostly more negative than the measured ones.", "threshold_shift_of_all_cells_V": {"mean": -0.672, "standard_error": 0.066, "cells": 127, "mean_from_the_stack_with_no_layer": -0.406}, "r2SCAN": {"vacuum_step_hafnia_less_silica_eV": -2.132, "slab_gap_eV": 3.85, "highest_filled_state_shares": {"O": 0.92, "Si": 0.0, "Hf": 0.05, "Ba": 0.01, "Nb": 0.01}, "lowest_empty_state_shares": {"O": 0.31, "Si": 0.01, "Hf": 0.02, "Ba": 0.0, "Nb": 0.66}, "threshold_shift_V": 0.133, "largest_force_left_eV_per_angstrom": 0.115, "dopants": {"Ba": {"effective_coordination_number": 7.02, "oxygen_bond_angstrom": 2.788, "share_of_its_oxygens_on_Si": 0.23, "share_of_its_oxygens_on_Hf": 0.46}, "Nb": {"effective_coordination_number": 4.3, "oxygen_bond_angstrom": 1.9, "share_of_its_oxygens_on_Si": 0.35, "share_of_its_oxygens_on_Hf": 0.26}}, "Si_O_Si_bridges": 44, "oxygens_on_one_Si": 8, "O_O_bonds": 0}, "HSE06_on_that_structure": {"vacuum_step_hafnia_less_silica_eV": -2.283, "slab_gap_eV": 4.913}, "structure_from_the_learned_potentials": {"cell_angstrom": [10.5, 10.5, 30.0], "elements": "O O O O Si O O Si O O O Si O O Si O O Si O O O O O O O O O O Si O Si O Si O O Si O Si O O O O Si O Si O O Si O O Si Si Si O O Si O O O O O Si Si O Si Si O Si Si Si O O O O O O O O O O O Hf Hf O Hf Hf O O O O O O O O O O O O O Hf O Hf O Hf O O O Hf O O O O Hf O O O O O Hf O Hf O Hf Hf Hf Hf Hf Hf Hf Hf O O O Hf Hf O O Hf O O O Hf O Hf O O Ba O O Nb O Nb O O O O O Nb Nb O O O Nb O Nb O O Ba O", "tags": "1011110101001111001100110100100110001000100101010101011100000001010010011121111122212121112221212222221212111222111122121121111121221222222211121111111111111111111111111", "positions_angstrom": [[1.426, 1.891, 10.073], [8.316, 8.392, 5.554], [5.758, 3.765, 11.453], [2.422, 0.906, 12.242], [2.769, 1.988, 11.051], [7.881, 2.831, 14.779], [6.318, 6.711, 5.375], [4.379, 4.588, 11.219], [1.421, 1.264, 5.629], [6.455, 0.32, 10.414], [6.534, 1.057, 6.054], [5.37, 5.598, 6.067], [4.204, 9.441, 10.225], [4.264, 5.084, 9.687], [9.344, 9.076, 13.046], [8.707, 1.583, 11.107], [9.181, 1.003, 5.695], [1.27, 0.757, 8.926], [8.125, 9.954, 12.421], [8.386, 3.825, 12.506], [0.269, 9.429, 5.83], [5.67, 9.144, 5.862], [9.444, 7.736, 12.131], [3.055, 7.395, 9.255], [2.613, 5.385, 7.67], [0.112, 3.006, 12.551], [7.86, 4.992, 8.231], [8.038, 2.604, 7.412], [6.04, 6.494, 12.752], [3.978, 0.631, 5.83], [2.709, 4.539, 6.286], [9.176, 6.248, 10.06], [2.74, 8.759, 10.13], [3.137, 3.019, 6.583], [5.168, 0.045, 8.127], [8.206, 8.943, 8.454], [1.536, 9.736, 9.534], [0.126, 0.5, 6.213], [1.202, 4.577, 5.694], [2.591, 0.856, 7.999], [3.122, 3.523, 11.525], [9.595, 8.329, 7.876], [6.825, 8.054, 6.137], [6.994, 6.801, 11.461], [2.78, 1.459, 6.498], [4.092, 1.518, 10.215], [8.992, 4.563, 5.892], [8.422, 7.348, 10.941], [10.44, 6.802, 5.901], [2.666, 9.786, 14.178], [10.389, 5.257, 6.374], [1.894, 9.9, 12.755], [3.793, 6.082, 8.511], [0.277, 9.854, 13.017], [9.575, 3.71, 10.038], [7.455, 0.688, 11.639], [3.939, 5.173, 5.398], [8.042, 10.459, 7.889], [7.034, 8.044, 7.766], [0.086, 0.824, 7.825], [4.993, 6.322, 7.468], [9.786, 8.22, 6.26], [7.77, 4.099, 6.882], [8.188, 8.694, 10.029], [9.235, 4.966, 9.101], [4.991, 0.246, 9.728], [6.305, 4.276, 6.223], [5.329, 0.082, 6.504], [9.362, 3.023, 11.476], [7.97, 1.132, 6.777], [10.423, 5.112, 8.009], [2.28, 8.688, 11.711], [1.778, 0.308, 20.188], [9.878, 3.569, 21.007], [5.768, 7.053, 24.57], [10.221, 7.058, 20.786], [4.684, 3.566, 20.937], [7.125, 3.435, 20.391], [4.609, 10.476, 20.947], [8.08, 3.421, 17.191], [8.531, 1.802, 22.808], [1.811, 8.799, 24.197], [4.397, 0.05, 23.098], [4.772, 8.768, 18.932], [9.645, 3.552, 23.097], [6.112, 5.373, 20.471], [5.809, 5.297, 22.614], [9.984, 5.186, 18.967], [2.903, 10.186, 17.172], [9.949, 9.014, 18.992], [8.21, 7.048, 24.623], [2.959, 0.05, 24.621], [3.282, 5.3, 22.809], [4.854, 5.351, 18.842], [0.518, 7.052, 24.569], [5.519, 2.149, 16.36], [5.768, 3.549, 24.572], [0.561, 8.798, 22.612], [2.959, 3.549, 24.625], [1.81, 5.299, 24.197], [8.21, 0.049, 24.621], [7.063, 8.799, 24.198], [6.87, 7.515, 16.362], [1.811, 1.798, 24.197], [7.48, 8.754, 18.947], [0.559, 5.3, 22.611], [9.824, 0.055, 21.006], [0.686, 8.966, 20.49], [1.681, 3.257, 19.912], [3.282, 1.801, 22.808], [8.533, 8.799, 22.808], [8.53, 5.301, 22.807], [8.75, 7.11, 19.099], [6.622, 5.324, 13.712], [3.29, 3.756, 17.21], [7.13, 0.08, 20.78], [8.21, 3.551, 24.624], [5.809, 1.792, 22.615], [3.525, 6.994, 18.795], [0.558, 1.791, 22.613], [3.476, 3.738, 19.088], [7.074, 1.336, 18.552], [7.062, 1.798, 24.199], [6.081, 8.692, 20.504], [3.48, 10.32, 19.187], [0.738, 5.144, 20.489], [0.469, 1.816, 20.514], [8.605, 3.696, 19.036], [4.396, 3.551, 23.101], [5.87, 1.768, 20.421], [2.959, 7.049, 24.622], [5.81, 8.798, 22.614], [2.343, 8.443, 19.578], [9.647, 0.051, 23.096], [7.062, 5.3, 24.199], [3.282, 8.8, 22.808], [0.519, 3.552, 24.567], [4.397, 7.052, 23.098], [5.769, 0.051, 24.57], [0.518, 0.05, 24.569], [9.646, 1.779, 19.017], [8.476, 10.499, 19.318], [7.332, 7.049, 20.795], [9.647, 7.05, 23.096], [10.417, 5.106, 15.076], [7.546, 10.498, 16.052], [5.712, 5.105, 16.292], [2.57, 5.58, 19.972], [1.483, 7.882, 15.516], [7.21, 1.79, 16.531], [4.272, 1.741, 19.087], [6.899, 8.769, 15.166], [8.745, 8.623, 14.479], [3.867, 7.381, 16.781], [4.572, 5.928, 12.17], [0.187, 2.322, 15.158], [4.915, 3.364, 14.165], [6.423, 3.338, 13.203], [9.732, 3.492, 14.28], [9.504, 7.137, 17.176], [1.719, 6.278, 17.672], [6.575, 1.474, 12.744], [3.308, 8.93, 15.848], [5.995, 7.842, 13.656], [0.523, 6.55, 16.34], [7.483, 5.49, 18.873], [4.735, 7.035, 20.884], [2.976, 2.07, 15.338], [5.033, 9.507, 15.46]]}, "structure_after_r2SCAN": {"cell_angstrom": [10.5, 10.5, 30.0], "elements": "O O O O Si O O Si O O O Si O O Si O O Si O O O O O O O O O O Si O Si O Si O O Si O Si O O O O Si O Si O O Si O O Si Si Si O O Si O O O O O Si Si O Si Si O Si Si Si O O O O O O O O O O O Hf Hf O Hf Hf O O O O O O O O O O O O O Hf O Hf O Hf O O O Hf O O O O Hf O O O O O Hf O Hf O Hf Hf Hf Hf Hf Hf Hf Hf O O O Hf Hf O O Hf O O O Hf O Hf O O Ba O O Nb O Nb O O O O O Nb Nb O O O Nb O Nb O O Ba O", "tags": "1011110101001111001100110100100110001000100101010101011100000001010010011121111122212121112221212222221212111222111122121121111121221222222211121111111111111111111111111", "positions_angstrom": [[1.4, 1.902, 10.059], [8.316, 8.392, 5.554], [5.706, 3.724, 11.384], [2.362, 0.872, 12.209], [2.739, 1.966, 11.031], [7.689, 2.709, 14.71], [6.318, 6.711, 5.375], [4.333, 4.556, 11.183], [1.421, 1.264, 5.629], [6.434, 0.252, 10.372], [6.534, 1.057, 6.054], [5.37, 5.598, 6.067], [4.162, 9.43, 10.226], [4.24, 5.052, 9.659], [9.275, 9.046, 13.051], [8.668, 1.511, 11.059], [9.181, 1.003, 5.695], [1.27, 0.757, 8.926], [8.053, 9.93, 12.445], [8.293, 3.717, 12.47], [0.269, 9.429, 5.83], [5.67, 9.144, 5.862], [9.374, 7.711, 12.139], [3.044, 7.384, 9.247], [2.613, 5.385, 7.67], [0.03, 2.91, 12.54], [7.86, 4.992, 8.231], [8.038, 2.604, 7.412], [6.02, 6.426, 12.678], [3.978, 0.631, 5.83], [2.709, 4.539, 6.286], [9.215, 6.246, 10.058], [2.708, 8.739, 10.11], [3.137, 3.019, 6.583], [5.168, 0.045, 8.127], [8.206, 8.943, 8.454], [1.52, 9.738, 9.526], [0.126, 0.5, 6.213], [1.202, 4.577, 5.694], [2.591, 0.856, 7.999], [3.074, 3.503, 11.504], [9.595, 8.329, 7.876], [6.825, 8.054, 6.137], [6.979, 6.706, 11.387], [2.78, 1.459, 6.498], [4.072, 1.498, 10.218], [8.992, 4.563, 5.892], [8.4, 7.317, 10.915], [10.44, 6.802, 5.901], [2.561, 9.728, 14.121], [10.389, 5.257, 6.374], [1.81, 9.864, 12.694], [3.793, 6.082, 8.511], [0.196, 9.843, 12.961], [9.536, 3.688, 10.032], [7.409, 0.634, 11.6], [3.939, 5.173, 5.398], [8.042, 10.459, 7.889], [7.034, 8.044, 7.766], [0.086, 0.824, 7.825], [4.993, 6.322, 7.468], [9.786, 8.22, 6.26], [7.77, 4.099, 6.882], [8.179, 8.677, 10.029], [9.235, 4.966, 9.101], [4.96, 0.222, 9.718], [6.305, 4.276, 6.223], [5.329, 0.082, 6.504], [9.302, 2.958, 11.443], [7.97, 1.132, 6.777], [10.423, 5.112, 8.009], [2.216, 8.647, 11.679], [1.522, 0.163, 20.028], [9.637, 3.418, 20.853], [5.549, 6.9, 24.415], [9.974, 6.91, 20.622], [4.444, 3.416, 20.792], [6.883, 3.303, 20.281], [4.384, 10.328, 20.804], [7.798, 3.294, 17.097], [8.312, 1.649, 22.653], [1.592, 8.646, 24.042], [4.178, -0.103, 22.942], [4.54, 8.626, 18.801], [9.426, 3.399, 22.942], [5.873, 5.224, 20.325], [5.59, 5.144, 22.459], [9.751, 5.03, 18.802], [2.734, 10.055, 17.052], [9.714, 8.881, 18.825], [7.991, 6.895, 24.468], [2.739, -0.103, 24.466], [3.063, 5.147, 22.654], [4.615, 5.191, 18.707], [0.298, 6.899, 24.414], [5.296, 1.964, 16.193], [5.549, 3.396, 24.417], [0.342, 8.645, 22.457], [2.74, 3.396, 24.47], [1.591, 5.146, 24.042], [7.991, -0.104, 24.466], [6.844, 8.646, 24.043], [6.753, 7.355, 16.266], [1.592, 1.645, 24.042], [7.24, 8.603, 18.803], [0.34, 5.147, 22.456], [9.57, -0.093, 20.844], [0.432, 8.823, 20.324], [1.414, 3.106, 19.727], [3.062, 1.648, 22.653], [8.314, 8.646, 22.653], [8.311, 5.148, 22.652], [8.515, 6.962, 18.926], [6.559, 5.25, 13.657], [3.049, 3.627, 17.072], [6.902, -0.07, 20.627], [7.99, 3.398, 24.469], [5.59, 1.639, 22.46], [3.296, 6.843, 18.686], [0.339, 1.638, 22.458], [3.226, 3.578, 18.947], [6.8, 1.24, 18.456], [6.842, 1.645, 24.044], [5.852, 8.548, 20.354], [3.238, 10.165, 19.063], [0.497, 4.995, 20.323], [0.217, 1.661, 20.344], [8.362, 3.556, 18.928], [4.177, 3.398, 22.946], [5.632, 1.624, 20.264], [2.74, 6.896, 24.467], [5.59, 8.645, 22.459], [2.118, 8.305, 19.468], [9.428, -0.102, 22.94], [6.843, 5.147, 24.044], [3.062, 8.647, 22.652], [0.299, 3.399, 24.412], [4.178, 6.899, 22.943], [5.55, -0.102, 24.415], [0.299, -0.103, 24.414], [9.392, 1.635, 18.856], [8.217, 10.355, 19.138], [7.089, 6.902, 20.651], [9.428, 6.898, 22.94], [10.308, 4.916, 15.052], [7.418, 10.35, 16.099], [5.487, 5.008, 16.187], [2.34, 5.41, 19.856], [1.35, 7.749, 15.392], [6.992, 1.664, 16.411], [4.022, 1.593, 18.958], [6.812, 8.65, 15.122], [8.698, 8.591, 14.489], [3.694, 7.219, 16.675], [4.533, 5.899, 12.125], [-0.066, 2.098, 15.116], [4.767, 3.325, 14.054], [6.311, 3.268, 13.146], [9.576, 3.339, 14.243], [9.316, 6.988, 17.036], [1.507, 6.194, 17.599], [6.479, 1.421, 12.657], [3.174, 8.793, 15.748], [6.001, 7.79, 13.55], [0.359, 6.437, 16.219], [7.245, 5.345, 18.738], [4.492, 6.886, 20.742], [2.773, 1.968, 15.179], [4.917, 9.327, 15.387]]}, "run_times": ["melt and quench of 2 cells with the learned potential PET-MAD, 64 runs (169 atoms): 2,236 to 5,344 s each on 4 vCPUs (AMD EPYC, Intel Xeon).", "r²SCAN relaxation, 127 runs (169 atoms): 127 to 1,087 s each on 16 vCPUs (AMD EPYC, Intel Xeon).", "HSE06 single point, 4 runs (169 atoms): 777 to 958 s each on 16 vCPUs (Intel Xeon)."]}